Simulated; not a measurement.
{"series": "Molecular crystals with Ge bonded to H, N, and no metal", "what_changes": "the molecule", "about": "These values are gathered from the members' own records, and the series may have further members that aren't given here. A pair of members is compared in the methods that have both. The methods disagree on it if two put it in opposite orders, each by more than any stated margin, and it's otherwise too close to tell if one is within that margin. Signs are counted likewise. A percentage is null where the mean size is within the margin. Agreement between methods doesn't show that they're right.", "quantities": [{"quantity": "the static energy of sublimation, in kJ/mol", "methods_and_checks": ["Plane-wave PAW DFT in VASP 6.6.1, at 520 eV, without spin–orbit coupling. rev-vdW-DF2 relaxed the crystal, with its cell and in its starting symmetry unless a mode at Γ proved clearly unstable, and the free molecule. r²SCAN-D4, r²SCAN+rVV10 and, in all but the dearest crystals, PBE0-D4 are single points on those structures. The compound is taken to stay this crystal and to evaporate whole: melting, other crystal forms, the loss of a ligand and decomposition weren't calculated, so a value doesn't show that it can be sublimed. In a check against measurements, rev-vdW-DF2 met our marks for enthalpies and temperatures, but missed our mark for changes between like compounds. They're mostly halides, carbonyls, cyclopentadienyls and β-diketonates, with no amide or alkoxide. Some vibrations, single points and gases' shapes were redone after its first scores. On 69 measured crystals the enthalpy's mean error was 13% in rev-vdW-DF2, 13% in r²SCAN-D4, 19% in r²SCAN+rVV10 and 11% in PBE0-D4, with biases of +8%, +3%, +17% and +3%. Part of that is the measurements', as two of one compound differ by 13% on average, in the 39 that have several. In rev-vdW-DF2 the change between 92 like pairs was off by 14 kJ/mol (81% of its mean size), with the right sign in 40 of the 53 changes of 10 kJ/mol or more. On 29, the kelvins at which a measured pressure is reached were off by 8%, 12%, 8% and 12%, in that order of methods, and the pressures by a mean 1.0, 1.6, 1.0 and 1.7 powers of ten. For the 16 metal-organics, hypothetical packings included, log10 of the calculated pressure over the measured one averaged +1.2, +1.9, +0.1 and +2.4, and 9 M(acac)3's entropies of sublimation were 12 to 20% too high, which r²SCAN+rVV10's high enthalpies offset. Hypothetical packings were off by 24% in 25 enthalpies and 15% in 6 temperatures, in rev-vdW-DF2. The worst temperature, ZrBr4's, was off by -44%."], "members": [{"member": "CH3GeNO (O=C=[N][GeH3]) in Pnma, COD 4031376", "note": "Free CH3GeNO has 1 mode under 15 cm⁻¹ in size. Unless it's only a group's turning, such a mode swings too far in the harmonic model, and each may overstate the pressure two to four times.", "rev-vdW-DF2": 53.5, "r²SCAN-D4": 54.7, "r²SCAN+rVV10": 60.2, "PBE0-D4": 56.7}, {"member": "Ge3NH9 ([GeH3][N]([GeH3])[GeH3]) in P-1, hypothetical, packed as its analogue in COD 4031379", "rev-vdW-DF2": 52.1, "r²SCAN-D4": 52.2, "r²SCAN+rVV10": 57.9, "PBE0-D4": 64.1}], "agreement": {"margin": 2.0, "all methods": {"on_each_member's_sign": {"agree": 2, "disagree": 0}, "on_each_pair's_order": {"agree": 0, "disagree": 1}}, "r²SCAN-D4 against rev-vdW-DF2": {"on_each_member's_sign": {"agree": 2, "disagree": 0}, "on_each_pair's_order": {"agree": 0, "disagree": 0, "too_close_to_tell": 1}, "mean_difference": 0.65, "mean_absolute_difference_as_percent_of_the_mean_size": 1.2, "mean_absolute_difference_in_changes_between_members_as_percent_of_their_mean_size": null}, "r²SCAN+rVV10 against rev-vdW-DF2": {"on_each_member's_sign": {"agree": 2, "disagree": 0}, "on_each_pair's_order": {"agree": 0, "disagree": 0, "too_close_to_tell": 1}, "mean_difference": 6.25, "mean_absolute_difference_as_percent_of_the_mean_size": 11.8, "mean_absolute_difference_in_changes_between_members_as_percent_of_their_mean_size": null}, "PBE0-D4 against rev-vdW-DF2": {"on_each_member's_sign": {"agree": 2, "disagree": 0}, "on_each_pair's_order": {"agree": 0, "disagree": 0, "too_close_to_tell": 1}, "mean_difference": 7.6, "mean_absolute_difference_as_percent_of_the_mean_size": 14.4, "mean_absolute_difference_in_changes_between_members_as_percent_of_their_mean_size": null}}}, {"quantity": "the temperature at which the crystal's vapour pressure is 133 Pa, in K", "methods_and_checks": ["Plane-wave PAW DFT in VASP 6.6.1, at 520 eV, without spin–orbit coupling. rev-vdW-DF2 relaxed the crystal, with its cell and in its starting symmetry unless a mode at Γ proved clearly unstable, and the free molecule. r²SCAN-D4, r²SCAN+rVV10 and, in all but the dearest crystals, PBE0-D4 are single points on those structures. The compound is taken to stay this crystal and to evaporate whole: melting, other crystal forms, the loss of a ligand and decomposition weren't calculated, so a value doesn't show that it can be sublimed. Every method shares rev-vdW-DF2's harmonic vibrations. The crystal has no thermal expansion or disorder, which overstates the entropy of sublimation and the pressure. The gas is ideal, with one conformer and any mirror image. Above its melting point the real pressure is the liquid's, which is lower. In a check against measurements, rev-vdW-DF2 met our marks for enthalpies and temperatures, but missed our mark for changes between like compounds. They're mostly halides, carbonyls, cyclopentadienyls and β-diketonates, with no amide or alkoxide. Some vibrations, single points and gases' shapes were redone after its first scores. On 69 measured crystals the enthalpy's mean error was 13% in rev-vdW-DF2, 13% in r²SCAN-D4, 19% in r²SCAN+rVV10 and 11% in PBE0-D4, with biases of +8%, +3%, +17% and +3%. Part of that is the measurements', as two of one compound differ by 13% on average, in the 39 that have several. In rev-vdW-DF2 the change between 92 like pairs was off by 14 kJ/mol (81% of its mean size), with the right sign in 40 of the 53 changes of 10 kJ/mol or more. On 29, the kelvins at which a measured pressure is reached were off by 8%, 12%, 8% and 12%, in that order of methods, and the pressures by a mean 1.0, 1.6, 1.0 and 1.7 powers of ten. For the 16 metal-organics, hypothetical packings included, log10 of the calculated pressure over the measured one averaged +1.2, +1.9, +0.1 and +2.4, and 9 M(acac)3's entropies of sublimation were 12 to 20% too high, which r²SCAN+rVV10's high enthalpies offset. Hypothetical packings were off by 24% in 25 enthalpies and 15% in 6 temperatures, in rev-vdW-DF2. The worst temperature, ZrBr4's, was off by -44%."], "members": [{"member": "CH3GeNO (O=C=[N][GeH3]) in Pnma, COD 4031376", "note": "Free CH3GeNO has 1 mode under 15 cm⁻¹ in size. Unless it's only a group's turning, such a mode swings too far in the harmonic model, and each may overstate the pressure two to four times.", "rev-vdW-DF2": 205.0, "r²SCAN-D4": 210.0, "r²SCAN+rVV10": 233.0, "PBE0-D4": 218.0}, {"member": "Ge3NH9 ([GeH3][N]([GeH3])[GeH3]) in P-1, hypothetical, packed as its analogue in COD 4031379", "rev-vdW-DF2": 199.0, "r²SCAN-D4": 199.0, "r²SCAN+rVV10": 223.0, "PBE0-D4": 248.0}], "agreement": {"margin": 5.0, "all methods": {"on_each_member's_sign": {"agree": 2, "disagree": 0}, "on_each_pair's_order": {"agree": 0, "disagree": 1}}, "r²SCAN-D4 against rev-vdW-DF2": {"on_each_member's_sign": {"agree": 2, "disagree": 0}, "on_each_pair's_order": {"agree": 1, "disagree": 0}, "mean_difference": 2.5, "mean_absolute_difference_as_percent_of_the_mean_size": 1.2, "mean_absolute_difference_in_changes_between_members_as_percent_of_their_mean_size": 83.3}, "r²SCAN+rVV10 against rev-vdW-DF2": {"on_each_member's_sign": {"agree": 2, "disagree": 0}, "on_each_pair's_order": {"agree": 1, "disagree": 0}, "mean_difference": 26.0, "mean_absolute_difference_as_percent_of_the_mean_size": 12.9, "mean_absolute_difference_in_changes_between_members_as_percent_of_their_mean_size": 66.7}, "PBE0-D4 against rev-vdW-DF2": {"on_each_member's_sign": {"agree": 2, "disagree": 0}, "on_each_pair's_order": {"agree": 0, "disagree": 1}, "mean_difference": 31.0, "mean_absolute_difference_as_percent_of_the_mean_size": 15.3, "mean_absolute_difference_in_changes_between_members_as_percent_of_their_mean_size": 600.0}}}]}